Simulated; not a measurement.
{"fragment": "SiH2I2", "formula": "SiH2I2", "covered_by": "I*, 10 in the cell, or 6.5 a nm²", "face": "TaSi₂(10-12)", "about": "Part of a network of reactions for the thermal atomic layer deposition of TaSi2 on itself. The slab was cut from the crystal at rev-vdW-DF2's lattice (a = 4.800, c = 6.586 Å), and is 7.6 Å thick, with its lowest 52% of atoms held and Si outermost. In rev-vdW-DF2 it had the lowest surface energy of 24 endings of 6 low-index faces that aren't polar, each in its smallest cell, at chemical potentials midway between those of the film's equilibria with its two neighbouring solids. In rev-vdW-DF2's tests of this slab with Cl, CO and an adatom, a finer k-mesh than the energies' moved an energy of adsorption by up to 0.009 eV (0.6%), a wider cell (where the site was the same) by 0.01 eV (0.7%), and more held layers by 0.06 eV (3.8%), where the percentages are of those energies' mean size.", "method": "Plane-wave PAW DFT in our DFT code. rev-vdW-DF2 made the structures and vibrations, from starts that learned potentials proposed, and r²SCAN+rVV10, optB88-vdW and RPBE are single points on those structures. optB88-vdW is close kin to rev-vdW-DF2, so their agreement shows little. RPBE has no dispersion, so it binds large fragments too weakly, to the slab and to each other. A star marks what is adsorbed. Energies are electronic, with no zero-point energy unless they say so. PET-MAD ran with D3 dispersion. The slab is Ta27Si60, with its lowest 45 atoms held, in a cell of 1.53 nm² by 27.5 Å, with a dipole correction. Its k-mesh is 2×2 shifted for structures and 3×3 shifted for energies, which are extrapolated from a Gaussian smearing of 0.2 eV. Each energy had a search for lower electronic states. rev-vdW-DF2's also tested for a magnet, and the other methods have spin only where it found one. In a bond or a structure the slab's atoms are marked (s) and the layer's (l), and z is from the slab's highest atom under the layer alone. Atoms count as bonded within 1.22 times the sum of their covalent radii plus 0.1 Å, and hollows of different stacking aren't told apart. Wavenumbers are with the slab held still, so by the reduced mass the stretch of a bond to one of its atoms is too low, by up to about half where that atom is much the lighter. The layer is held still too, so the stretch of a heavy atom's bond to one of its light atoms can be several times too low. The layer's copies are spectators, and whatever the equation names is added to them. Every structure has that same count, which stay whole on the slab but are arranged anew, and its energy is taken against the layer alone, as its own search arranged it, which needn't be the lowest way. What is added can squeeze the spectators into the rest of a small cell, which can cost more than on a wide face at this coverage. Only a metal atom that is added, bare or in a complex, may bond to spectators, and not if one of its ligands is their like. Any other bond to one counts as another species, and so as another step. Whether such a layer would form, or last at a process's temperature, isn't tested here.", "the_layer_alone_in_rev-vdW-DF2": {"copies_by_their_bonds": {"I to 1 Si and 1 Ta": 5, "I to 1 Si": 4, "I to 1 Ta": 1}, "it_rebuilds_the_face": "It moves atoms of the slab by up to about 0.8 Å."}, "known_errors": ["Against 9 binding energies of H, O and small molecules on Ru, Rh and Ir, derived from measurements, the mean absolute error was 0.33 eV (29% of the mean size) in rev-vdW-DF2, 0.49 (43%) in r²SCAN+rVV10, 0.33 (29%) in optB88-vdW and 0.29 (25%) in RPBE. In rev-vdW-DF2, all of them were too strong. RPBE's error is mostly that of NH₃ and two alkanes, which it binds too weakly or not at all. In rev-vdW-DF2, 7 differences between them of over 0.2 eV (0.61 on average) were 25% off, and 100% had the right sign. So rev-vdW-DF2 missed our pass mark (0.2 eV and 25%, with differences under 50% off and 85% right in sign). Trends between faces are barely tested. No measured case had a halogen, a precursor or a large ligand, or was on Mo or a compound.", "That check is of clean faces. Among spectators only two values were checked, water's binding among O on Ru and CO's barrier to burning among O on Rh (with 0.44 of a layer, against the measured 0.5), and the mean absolute error was 0.18 eV (20% of the mean size) in rev-vdW-DF2, 0.33 (37%) in r²SCAN+rVV10, 0.18 (21%) in optB88-vdW and 0.27 (30%) in RPBE. These are too few for a pass.", "A lower arrangement may exist. A fragment that is no step's reactant has seldom had such a start.", "Of 161 random states and tops on covered faces, a search twice as long from another seed found one lower by over 0.1 eV for 29 (18%), by 1.12 eV at most, and only a higher one for 25. It found one for 1 of the 2 that had none.", "In 14 random cases with no spin in the narrower cells, VASP's r²SCAN+rVV10 gave the saddles' heights over their two ends within 0.008 eV of this program's on average (1.0% of their mean size), and 0.04 eV at worst."], "search": "The learned potential PET-MAD relaxed 112 starts, and then 144 changes to the lowest. The starts brought the free molecule down onto the layer or into a hole in it, or took its poses from the clean face, so a lower form may lie behind a barrier. Some were set aside, as two spectators came within bonding distance (26 starts); it broke up (9 starts); one of the slab's atoms left its site (8 starts). Another learned potential relaxed the lowest again. DFT relaxed 6 of the proposed structures.", "reaction": "SiH2I2(g) → SiH2I2*", "its_energy_eV": {"covered": {"rev-vdW-DF2": -0.49, "r²SCAN+rVV10": -0.56, "optB88-vdW": -0.59, "RPBE": 0.16, "range": "0.75 eV, 167% of their mean size (0.10 eV without RPBE)", "signs": "differ, but only by RPBE's"}, "clean": {"rev-vdW-DF2": -1.16, "r²SCAN+rVV10": -1.15, "optB88-vdW": -1.14, "RPBE": 0.06}}, "rise_from_the_clean_face_eV": {"rev-vdW-DF2": 0.67, "r²SCAN+rVV10": 0.59, "optB88-vdW": 0.56, "RPBE": 0.11, "range": "0.56 eV, 116% of their mean size (0.11 eV without RPBE)", "signs": "agree"}, "in_rev-vdW-DF2": {"bonded": "it lies clear of the slab", "bonded_on_the_clean_face": "I to 1 Si and 1 Ta; Si to 1 Si; I to 1 Ta", "bonds_to_the_slab_Å": "none, and the nearest contact is 5.47 Å", "own_bonds_Å": {"I1–Si2": 2.46, "Si2–H3": 1.49, "Si2–H4": 1.49, "Si2–I5": 2.46}, "bader_charge_e": 0.01, "bader_charges_e": {"I1": -0.51, "Si2": 2.27, "H3": -0.62, "H4": -0.62, "I5": -0.51}, "work_function_eV": {"the_layer_alone": 4.92, "with_it": 4.79}, "wavenumbers_cm-1": "11 14 15 26 29 69 82 309 371 479 634 755 893 2169 2195", "to_the_nearest_spectators_Å": ["I1–I(l) 4.00", "H3–I(l) 4.03", "I5–I(l) 4.17"], "structure_Å": "I1 0.00 0.00 4.81; Si2 -1.79 -1.58 5.42; H3 -2.95 -1.33 4.53; H4 -2.12 -1.35 6.85; I5 -1.07 -3.91 5.17; I(l) -0.85 0.82 0.98; I(l) -6.36 -0.75 2.47; I(l) 1.13 -2.86 1.78"}, "notes": ["SiH2I2* is bound differently on the clean face (I to 1 Si and 1 Ta; Si to 1 Si; I to 1 Ta), so the two faces' values are of unlike states."], "doubts": ["Some of these results are doubtful; see the notes after them."], "notes_on_the_results": {"doubts": ["SiH2I2*, with the layer, moves an atom of the slab by about 0.88 Å, so it doesn't simply lie on the face as that was cut.", "In rev-vdW-DF2 4 of 6 starts of SiH2I2* didn't stay as they were. The lowest of those bonded to a spectator, or changed or pushed off one, 0.01 eV above the given state.", "On PET-MAD 22 of 112 starts of SiH2I2* broke up, so it may split where it reaches the slab, as most of those starts put it in a ready hole in the layer. Its state is only the lowest that stayed whole.", "In rev-vdW-DF2 3 of 5 starts of SiH2I2* on the clean face didn't stay as they were. The lowest of those became SiHI* + H* + I*, 0.74 eV below the given state, which may be short-lived.", "On PET-MAD 26 of 112 starts of SiH2I2* on the clean face broke up, so it may split as it lands. Its state is only the lowest that stayed whole."]}, "run_times": ["a search for a fragment's layers with the learned potential PET-MAD (103 atoms): 1,424 s on 16 vCPUs (AMD EPYC).", "anneals by molecular dynamics, and relaxations with a learned potential, and not DFT (97 atoms): 120 s on one shared H100.", "relaxations with a learned potential, and not DFT, 2 runs (97 to 102 atoms): 1 to 3 s each on one shared H100.", "rev-vdW-DF2 relaxation of a slab in our DFT code, 11 runs (97 to 102 atoms): 83 to 609 s each on 16 vCPUs (AMD EPYC, Intel Xeon).", "rev-vdW-DF2 single point on a slab in our DFT code, with a search for lower electronic states, 7 runs (97 to 102 atoms): 39 to 442 s each on 16 vCPUs (AMD EPYC).", "a search for a fragment's poses with the learned potential PET-MAD (92 atoms): 1,098 s on 16 vCPUs (AMD EPYC).", "a search for a fragment's poses among spectators with the learned potential PET-MAD (102 atoms): 2,028 s on 16 vCPUs (Intel Xeon).", "r²SCAN+rVV10 single point on a slab in our DFT code, with a search for lower electronic states, 4 runs (97 to 102 atoms): 201 to 392 s each on 16 vCPUs (AMD EPYC, Intel Xeon).", "optB88-vdW single point on a slab in our DFT code, with a search for lower electronic states, 4 runs (97 to 102 atoms): 73 to 115 s each on 16 vCPUs (AMD EPYC).", "RPBE single point on a slab in our DFT code, with a search for lower electronic states, 4 runs (97 to 102 atoms): 65 to 102 s each on 16 vCPUs (AMD EPYC).", "rev-vdW-DF2 force constants of an adsorbate by finite differences in our DFT code (102 atoms): 695 s on 16 vCPUs (AMD EPYC).", "rev-vdW-DF2 relaxation with a molecule's height held in our DFT code, with the learned potential PET-MAD choosing the steps, 2 runs (102 atoms): 181 to 206 s each on 16 vCPUs (Intel Xeon)."]}